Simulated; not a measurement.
{"formula": "Ag2HgGeTe2S2", "space_group": "C2", "property": "point defect", "of": {"defect": "La on Hg's site"}, "method": {"name": "r²SCAN+rVV10 supercell at one k-point, searched from several starting structures in PBEsol, corrected for its size, and set against HSE06's band edges", "program": "VASP 6.6.1, with our DFT code for the band edges and the permittivity, and pydefect 0.10.1 for the correction", "known_error": "Twenty donors' levels were 0.15 eV from measured ones on average, but the seven deeper than 0.1 eV were 0.4 off and the worst 1.4; formation energies were 0.5 eV off for Schottky and Frenkel pairs, nearly all in halides, and a like calculation of neutral oxygen vacancies was 0.8 eV off."}, "notes": ["Charges from +1 to −1 were calculated, in a supercell of 48 atoms whose images lie 11.2 Å apart. There, at one mean-value k-point, away from Γ, VASP relaxed twelve defect structures with PBEsol, and then, with r²SCAN+rVV10, the best at each charge that the defect held. A relaxation stops, often at its first step in the second functional, once it is predicted to gain under 4 meV more in the first or 8 meV in the second, and that gain is counted. One that runs out of steps may have up to 50 meV left. The size correction (after Kumagai and Oba) uses a static permittivity of 12.4 to 16.5 by axis, from our DFT code's perturbation theory with r²SCAN. That functional gives this crystal a direct gap of only 0.45 eV, so the permittivity is a rough one, from a coarse k-mesh that avoids the points of high symmetry.", "Only the nearest neighbours are listed, so longer bonds may be left out.", "The remaining notes are on the crystal's structure and ground state.", "r²SCAN+rVV10 puts Cu's and Ag's filled d levels too high, so such a compound's gap is typically 0.6 to 1.1 eV too narrow, and can close.", "With spin–orbit coupling a gap in r²SCAN+rVV10 is usually too narrow, so it needn't be nearer the real one than the gap without."], "caution": "Some of these results are doubtful; see the notes after them.", "values": {"stable_charges": null, "transition_levels": null, "formation_energy_with_fermi_level_at_valence_band_top_eV": null, "formation_energy_with_fermi_level_in_mid_gap_eV": null}, "structure": {"cell": {"a": 13.286, "b": 5.929, "c": 5.912, "beta": 114.69}, "sites": [["Ag", "4c", 0.245, 0, 0.3191], ["Hg", "2a", 0, 0.4226, 0], ["Ge", "2b", 0, 0.9197, 0.5], ["Te", "4c", 0.139, 0.1829, 0.8427], ["S", "4c", 0.1063, 0.7268, 0.3582]], "relaxed_in": "r²SCAN+rVV10", "starting_structure": "a calculated one from the Open Quantum Materials Database"}, "ground_state": {"method": "r²SCAN+rVV10", "program": "our DFT code", "energy_above_hull_meV_per_atom": 47, "magnetic_order": "none"}, "notes_on_the_results": {"notes": ["The band edges are HSE06's, by our DFT code, 0.9 eV apart. Aligned by the mean electrostatic potential, HSE06's valence-band top lies 0.31 eV below r²SCAN+rVV10's, and its conduction-band bottom 0.15 eV above r²SCAN+rVV10's, whose gap is 0.40 eV with the supercell's settings. These values leave out spin–orbit coupling, which narrows the ground state's gap by 0.11 eV. Unless it is said below, a deep level stays put while those edges move, so its depth changes by that edge's shift.", "The defect's levels aren't settled, since at a charge of 0 and −1 the whole cell rearranged. Started from the same rearrangement, the perfect supercell gains nothing that matters in PBEsol, so the rearrangement is the defect's own, and reaches too far for this cell.", "The study goes on without counting those runs of the defect, so none of the numbers below is settled. That leaves no calculated state at a charge of 0 and −1, though one there may be stable. It may lie far lower, so any formation energy below may be far too high, and any charge beyond those that were calculated is a guess. As the Fermi level rises through the gap, the defect's charge goes from +1 to 0. (+1/0) isn't settled: at a charge of 0, a state that holds its electron may be missing. It isn't known whether the defect can turn negative.", "At a charge of +1, it has 2 S at 2.75 to 2.78 Å and 4 Te at 3.17 to 3.62 Å, where Hg had 2 S at 2.69 Å and 2 Te at 2.78 Å, and lies 1.5 Å off the site, and one Te atom has moved 0.7 Å towards the defect's site.", "Formation energy, not settled: 1.54 eV with the Fermi level in mid-gap (1.11 eV at the valence-band top and 1.96 eV or less at the conduction-band bottom), under the conditions of growth that favour the defect most, with chemical potentials, counted from the elements at 0 K, of −5.74 eV for La and −0.21 eV for Hg, in equilibrium with solid Ag₂Te from the Materials Project, solid GeS₂ from the Materials Project, solid HgTe from the Materials Project, solid GeTe from Alexandria, solid Hg₂GeTe₄ (structure by analogy) and solid La₃AgGeS₇ from the Materials Project. These energies put the crystal 47 meV per atom above its competing phases of other formulas, so it is taken as level with them, which narrows the chemical potentials' range or fixes them.", "At a charge of 0 and −1 at least one starting structure didn't settle, or rearranged the whole cell, and is left out. Where La has a partly filled d or f shell, its levels are less sure, since r²SCAN misplaces such a shell.", "These further numbers aren't settled. A state at a charge of −1 isn't counted, since the whole cell rearranged. If it is counted, then by r²SCAN+rVV10's own states, at +1 and −1, the uncounted state at a charge of −1 misses being stable by 0.45 eV. With a calculated band mass of 0.13 free-electron masses, a hydrogen-like model would bind the electron at a charge of 0 by under 0.01 eV."]}, "run_times": {"this_property": ["Our DFT code, r²SCAN single point, 2 runs (8 atoms): 6 s (48 k-points) and 11 s (200 k-points) on 4 vCPUs.", "Our DFT code, r²SCAN single point with band energies, 4 runs (8 atoms): from 11 s (120 k-points, bands at 10 k-points) to 35 s (120 k-points, bands at 179 k-points) on 4 vCPUs (Intel Xeon), summing to 83 s.", "Our DFT code, HSE06 single point with band energies (8 atoms, 75 k-points, bands at 3 k-points): 81 s on 16 vCPUs (AMD EPYC).", "Our DFT code, HSE06 single point (8 atoms, 75 k-points): 70 s on 16 vCPUs (AMD EPYC).", "Our DFT code, r²SCAN DFPT permittivity and Born charges with their ground state (8 atoms, 42 k-points): 4.3 min on 4 vCPUs (Intel Xeon 6975P-C).", "Our DFT code, r²SCAN DFPT Γ-point phonons with their ground state (8 atoms, 42 k-points): 33 min on 4 vCPUs (Intel Xeon 6975P-C).", "pydefect, finite-size charge corrections, 12 runs: 3 s each on 4 vCPUs (AMD EPYC), summing to 36 s.", "Its runs, timed or not, include those on the perfect crystal, and any on an element, but not those behind its hull of competing phases."]}}